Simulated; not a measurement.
{"formula": "Li6NiBr8", "space_group": "Fm-3m", "property": "effective masses", "method": {"name": "r²SCAN+U without spin–orbit coupling or phonons, as the bare bands' conductivity masses, averaged over each edge's carriers at 300 K", "program": "The DFT code and BoltzTraP2 26.3.1"}, "notes": ["The distance to the next band is the least at one k-point, among the states within 0.1 eV of the edge.", "The masses are averaged over magnetic domains.", "The moments are held in their order, which a real crystal may have lost at 300 K. Another order, even of nearly the same energy, can halve or double a heavy mass.", "These masses can depend strongly on the U, and with the same U two codes differed by a quarter in one of our tests. Real carriers in such a crystal may hop as small polarons, which are left out.", "The remaining notes are on the crystal's structure and ground state.", "In our tests on five chlorides and bromides, the gap in r²SCAN with a U was up to 1.5 eV too narrow.", "r²SCAN+U can choose the wrong magnetic order, or give one to a crystal that really has none."], "caution": "Some of these results are doubtful; see the notes after them.", "values": {"electron_mass_mₑ": 4.1, "electron_density_of_states_mass_mₑ": 4.3, "effective_density_of_conduction_states_at_300_K_per_cm3": 2.2e+20, "distance_to_the_next_conduction_band_of_its_spin_eV": 0.04, "hole_mass_mₑ": 2.2, "hole_density_of_states_mass_mₑ": 3.1, "effective_density_of_valence_states_at_300_K_per_cm3": 1.3e+20, "distance_to_the_next_valence_band_of_its_spin_eV": 0.09}, "structure": {"cell": {"a": 10.906}, "sites": [["Li", "24d", 0, 0.25, 0.25], ["Ni", "4a", 0, 0, 0], ["Br", "8c", 0.25, 0.25, 0.25], ["Br", "24e", 0.2374, 0, 0]], "relaxed_in": "r²SCAN+U (U = 2.4 eV on Ni)", "starting_structure": "a calculated one, made by putting other elements into a structure from the Materials Project or the Crystallography Open Database and relaxing it with the learned potential PET-OMat"}, "ground_state": {"method": "r²SCAN+U", "program": "dft", "energy_above_hull_meV_per_atom": 8, "magnetic_order": "antiferromagnetic"}, "notes_on_the_results": {"notes": ["The magnetic cell is twice as large as the crystal's primitive cell. That folds the bands, so the next band can be the same one, brought from another wavevector."], "on_the_method": {"known_error": "We have no test on magnets or on bands as narrow as its electrons', whose masses depend strongly on the functional and the U, and whose real carriers often hop as small polarons."}}, "run_times": {"this_property": ["r²SCAN+U single point with band energies, 6 runs (30 atoms, 64 k-points, spin-polarised): from 7 s (bands at 1 k-point) to 86 s (bands at 320 k-points) on 16 vCPUs, summing to 4.8 min.", "BoltzTraP2, band interpolation and Boltzmann transport (30 atoms, 20 bands, 260 irreducible k-points): 5 s on 4 vCPUs (AMD EPYC).", "Together these used 78 vCPU-minutes."]}}